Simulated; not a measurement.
{"formula": "NiCr15O24", "space_group": "R3", "property": "relaxed structure and formation energy", "method": {"name": "r²SCAN+U (U = 2.4 eV on Ni and 1 eV on Cr)", "program": "dft", "known_error": "On oxides and halides with a U in our tests, it missed measured formation enthalpies by 0.03 eV per atom and volumes by 1% on average. Its competing phases and elements may have used any of our builds. Put on one zero, their energies agreed within 0.13 meV per atom in nine of ten, but about one magnetic run in fifty ended in another state."}, "notes": ["A learned potential took the relaxation's first steps, and DFT finished it. No distortion of lower symmetry was looked for, except any that an order of spins or orbitals brings, so the crystal may be unstable against one.", "The hull is built from a list of measured and predicted phases of these elements, in the same method. Most of those were relaxed by a learned potential and then loosely by DFT, which in a few left the potential's cell as it was.", "The energies of the metals with a U, and of O₂, F₂ and Cl₂, each have a shift that is fitted to measured formation enthalpies.", "The states at the Fermi level are averaged over about 0.1 eV.", "A label such as Cr1 counts that element's sites, in the structure's order.", "The formation energy is relative to Ni's fitted energy, Cr's fitted energy and O₂'s fitted energy.", "Our list of phases has no other structure of this formula, so none was compared.", "r²SCAN+U can choose the wrong magnetic order, or give one to a crystal that really has none."], "caution": "Some of these results are doubtful; see the notes after them.", "structure": {"cell": {"a": 9.925, "c": 13.615}, "sites": [["Ni", "3a", 0, 0, 0.005], ["Cr", "3a", 0, 0, 0.2002], ["Cr", "3a", 0, 0, 0.5073], ["Cr", "3a", 0, 0, 0.7028], ["Cr", "9b", -0.0004, 0.4996, 0.5078], ["Cr", "9b", 0.0005, 0.5001, 0.0076], ["Cr", "9b", 0.002, 0.5013, 0.7027], ["Cr", "9b", 0.1663, 0.8323, 0.5366], ["O", "9b", 0.0029, 0.1567, 0.1071], ["O", "9b", 0.0005, 0.653, 0.1049], ["O", "9b", 0.0015, 0.3475, 0.6054], ["O", "9b", 0.0133, 0.1808, 0.4384], ["O", "9b", 0.0135, 0.8288, 0.938], ["O", "9b", 0.1529, 0.1529, 0.605], ["O", "9b", 0.1672, 0.4862, 0.4387], ["O", "9b", 0.1681, 0.6808, 0.9385]], "relaxed_in": "r²SCAN+U (U = 2.4 eV on Ni and 1 eV on Cr)", "before_relaxation": {"source": "a calculated one from the Open Quantum Materials Database", "space_group": "R3", "cell": {"a": 10.054, "c": 13.62}, "sites": [["Ni", "3a", 0, 0, 0], ["Cr", "3a", 0, 0, 0.2005], ["Cr", "3a", 0, 0, 0.5049], ["Cr", "3a", 0, 0, 0.705], ["Cr", "9b", 0.0002, 0.5004, 0.5053], ["Cr", "9b", 0.0011, 0.5004, 0.005], ["Cr", "9b", 0.0032, 0.5011, 0.7053], ["Cr", "9b", 0.166, 0.832, 0.5389], ["O", "9b", 0.0002, 0.1552, 0.1082], ["O", "9b", 0, 0.6514, 0.1047], ["O", "9b", 0.0016, 0.3499, 0.6056], ["O", "9b", 0.0149, 0.1825, 0.4384], ["O", "9b", 0.0162, 0.8305, 0.9378], ["O", "9b", 0.1513, 0.1508, 0.605], ["O", "9b", 0.1669, 0.4843, 0.4385], ["O", "9b", 0.1681, 0.6829, 0.9385]]}}, "values": {"formation_energy_eV_per_atom": -2.284, "energy_above_hull_meV_per_atom": 12, "band_gap_eV": 0.0, "states_at_fermi_level_per_eV_per_atom": 0.26, "unenhanced_sommerfeld_coefficient_mJ_per_K2_per_mol_of_atoms": 0.6, "density_g_per_cm3": 5.24, "volume_Å3_per_atom": 9.68, "magnetic_order": "ferrimagnetic", "kind_of_order_is_decided_in_this_method": true, "net_moment_μB_per_formula_unit": 4.0, "dimensions_of_bonding": 3, "is_polar": true, "nearest_neighbours_Å": {"Cr–O": 1.93, "Ni–O": 1.99}, "neighbours": {"Ni": "6 O (3 at 1.99 and 3 at 2.07 Å) [NiO₆ octahedron, angles 80 to 101°]", "Cr1, Cr2, Cr3, Cr4, Cr5, Cr6 and Cr7": "6 O at 1.93 to 2.03 Å [CrO₆ octahedron, angles 81 to 100°]", "O1 and O5": "3 Cr at 1.93 to 2.00 Å and 1 Ni at 1.99 to 2.07 Å", "O2, O3, O4, O6, O7 and O8": "4 Cr at 1.96 to 2.03 Å"}, "shortest_distances_of_other_pairs_Å": {"Cr–Cr": 2.65, "Ni–Cr": 2.66}, "lowest_mixture_of_other_formulas": [{"formula": "Cr2O3", "space_group": "R-3c", "share_of_atoms": 0.917, "formation_energy_eV_per_atom": -2.375, "structure_is_from": "the Materials Project"}, {"formula": "NiCrO4", "space_group": "Cmcm", "share_of_atoms": 0.05, "formation_energy_eV_per_atom": -1.564, "structure_is_from": "the Materials Project"}, {"formula": "NiO", "space_group": "Fm-3m", "share_of_atoms": 0.033, "formation_energy_eV_per_atom": -1.234, "structure_is_from": "the Materials Project"}], "energy_above_that_mixture_meV_per_atom": 12}, "notes_on_the_results": {"notes": ["Through its 6 O, Ni shares a face with 1 Cr, edges with 3 Cr, and corners with 9 Cr. Through its 6 O, each Cr shares faces with 0 to 1 Ni and 0 to 1 Cr, edges with 0 to 1 Ni and 2 to 3 Cr, and corners with 0 to 2 Ni and 7 to 9 Cr (Cr–O–Cr 121 to 135°).", "The relaxed crystal is itself among the listed phases, one from OQMD.", "Occupations of the d shells' natural orbitals, out of 1 for each spin, with U = 1 eV on Cr and 2.4 eV on Ni: Ni, majority 1.00 × 3, 0.96 × 2 and minority 0.99 × 3, 0.18 × 2; Cr1, majority 0.98, 0.94 × 2, 0.32 × 2 and minority 0.25 × 2, 0.10, 0.09 × 2; Cr2, majority 0.98 × 2, 0.97, 0.31 × 2 and minority 0.24 × 2, 0.10, 0.09 × 2; Cr3, majority 0.98 × 2, 0.97, 0.31 × 2 and minority 0.24 × 2, 0.10, 0.09 × 2. Other sites are left out.", "The electrons with a U may settle in several states, and this is the lowest that a search found in this cell.", "Its Fermi level lies less than 0.1 eV below a gap of about 2.7 eV, with 1 hole between them for every 40 atoms. A functional without exact exchange, or a high symmetry, can spread out a carrier that the real crystal traps.", "The crystal comes out as a metal with its U, which suits insulators: a U favours moments, and an order of charges or orbitals that would open a gap can be missed."]}, "run_times": {"relaxation_and_ground_state": ["The learned potential PET-OMat, first guess at the structure, which DFT may not use (40 atoms): 8 s on 4 vCPUs (Intel Xeon).", "r²SCAN+U single point, 84 runs: from 13 s (40 atoms, 3×3×3 k-mesh, spin-polarised) to 3.6 min (40 atoms, 250 k-points, spin-polarised) on 16 vCPUs, summing to 58 min.", "r²SCAN+U search for the lowest filling of the orbitals, 2 runs (40 atoms, 2×2×2 k-mesh, spin-polarised, light settings): 52 s to 7.8 min each on 4 vCPUs (AMD EPYC).", "r²SCAN+U relaxation, 7 runs (spin-polarised): from 67 s (40 atoms, 108 k-points, 5 steps) to 3.9 min (40 atoms, 108 k-points, 6 steps) on 16 vCPUs, summing to 18 min.", "r²SCAN+U single point with band energies, 3 runs (40 atoms, 250 k-points, spin-polarised): from 80 s (bands at 19 k-points) to 2.2 min (bands at 112 k-points) on 16 vCPUs (AMD EPYC), summing to 5.4 min.", "Together these used 22 vCPU-hours."]}}